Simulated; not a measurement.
{"formula": "LaY2Ag4Sn4", "space_group": "Immm", "property": "orbital make-up of the electronic states", "method": {"name": "r²SCAN, with Löwdin's projections of the states", "program": "our DFT code", "known_error": "In our tests on 61 crystals, our DFT code and VASP agreed within 0.05 eV on a centre and 1 point on a share nine times in ten, but another choice of orbitals often changes a share by 10 to 60% of itself, and typically moves a centre by 0.1 eV, or by 0.3 for an early metal's d and 0.7 for a metal's p."}, "notes": ["Our DFT code projects the states on free atoms' orbitals, made orthogonal by Löwdin's method, and our own script averages over energy, so counts and shares are approximate.", "A shell's centre is the mean energy of the middle 80% of its filled states, over all its element's atoms, and its marks are the means around their 10% and 90% points. Its count includes its share of the bonds, so a formally empty shell has one too.", "Energies are from the Fermi level, and states are counted down to −12 eV, or −17 for La 5d, Y 4d, Sn 5s and Sn 5p. A shell may have gaps between its marks, so its centre is a mean and needn't be a level. Weight in a distant band can pull a mark far out, and the centre too.", "Densities of states are of both spins, and are converged to about 5%, except beside narrow peaks and in dips. Those at the Fermi level are averaged over about 0.1 eV, so beside a steep edge they take in its tail.", "The rest of the states lies in shells that aren't named, such as most elements' outer s, or in no orbital, as between the atoms. Most metals' empty p shells aren't projected on, so their neighbours' counts and shares take in part of that weight.", "The d shells of La and Y are wide enough to take in part of the neighbours' states, so their weight in the filled states and at the Fermi level can be too high.", "The f shell of La is empty in the free atom, so its count is mixed in from other states, and its weight in the filled states and at the Fermi level depends much on the projection.", "These states are calculated without spin–orbit coupling, which would split Sn 5p."], "values": {"filled_shells": {"La 5d": {"electrons_per_atom": 2.3, "centre_eV": -2.1, "lower_mark_eV": -6.5, "upper_mark_eV": -0.4}, "La 4f": {"electrons_per_atom": 0.1, "centre_eV": -1.48, "lower_mark_eV": -4.8, "upper_mark_eV": -0.3}, "Y 4d": {"electrons_per_atom": 2.1, "centre_eV": -2.19, "lower_mark_eV": -6.8, "upper_mark_eV": -0.4}, "Ag 4d": {"electrons_per_atom": 9.8, "centre_eV": -5.22, "lower_mark_eV": -5.9, "upper_mark_eV": -4.2}, "Sn 5s": {"electrons_per_atom": 1.4, "centre_eV": -7.74, "lower_mark_eV": -9.1, "upper_mark_eV": -3.3}, "Sn 5p": {"electrons_per_atom": 3.2, "centre_eV": -2.53, "lower_mark_eV": -5.7, "upper_mark_eV": -0.7}}, "states_at_the_fermi_level_per_eV_per_atom": 0.22, "mean_states_per_eV_per_atom_in_ranges_from_the_fermi_level": {"−1.5 to 0 eV": 0.53, "−0.3 to 0 eV": 0.28, "0 to 0.3 eV": 0.19, "0 to 1.5 eV": 0.39}, "shares_at_the_fermi_level_percent": {"Y 4d": 34, "Sn 5p": 32, "La 5d": 17, "Ag 4d": 7, "Sn 5s": 2, "La 4f": 2, "the rest": 6}, "states_at_the_fermi_level_per_eV_per_atom_of_its_element": {"La 5d": 0.41, "La 4f": 0.044, "Y 4d": 0.42, "Ag 4d": 0.043, "Sn 5s": 0.012, "Sn 5p": 0.19}}, "structure": {"cell": {"a": 4.558, "b": 7.519, "c": 15.343}, "sites": [["La", "2a", 0, 0, 0], ["Y", "4j", 0.5, 0, 0.3718], ["Ag", "8l", 0, 0.305, 0.3293], ["Sn", "4h", 0, 0.1886, 0.5], ["Sn", "4i", 0, 0, 0.2196]], "relaxed_in": "r²SCAN", "starting_structure": "a calculated one from the Open Quantum Materials Database"}, "ground_state": {"method": "r²SCAN", "program": "our DFT code", "energy_above_hull_meV_per_atom": 0, "magnetic_order": "none"}, "notes_on_the_results": {"notes": ["Within 1.5 eV of the Fermi level the density of states, per eV and atom and averaged over about 0.1 eV, is highest (0.89) at the upper end of that range. Within 1.5 eV of the Fermi level it is lowest (0.18) at +0.15 eV."]}, "run_times": {"this_property": ["Our DFT code, r²SCAN single point with density of states (11 atoms, 8×8×8 k-mesh, 15×15×15 k-mesh for the density of states): 78 s on 16 vCPUs (AMD EPYC)."]}}